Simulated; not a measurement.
{"formula": "BiCuS", "space_group": "Pnma", "property": "optical response and colour of a metal", "method": {"name": "r²SCAN", "program": "dft", "known_error": "In our tests on 21 metals, its reflectance near 633 nm missed the measured one by 4 percentage points in the median, but by 19 to 28 in copper, TiN and AuAl₂, and in an earlier test by 38 in VN."}, "notes": ["The spectrum is that of independent particles, without local fields or spin–orbit coupling. The free electrons' damping isn't calculated, but taken as 0.1 eV. The transitions between bands are smeared by 0.1 eV, and their lifetimes, which would smooth peaks and dips, are left out.", "A reflectance is a flat surface's at normal incidence, and the colour is that of its mirror reflection in daylight. They and ε are means over polarisations. The film is free-standing and has that mean ε, and the sunlight is AM1.5G. The sphere is far smaller than the wavelength, and a value for a range is a mean over photon energy.", "r²SCAN puts the filled d bands of Cu too high, so any transitions from them begin too low, in a true metal by some tenths of an eV.", "The remaining notes are on the crystal's structure and ground state.", "r²SCAN puts Cu's and Ag's filled d levels too high, so such a compound's gap is typically 0.6 to 1.1 eV too narrow, and can close."], "caution": "Some of these results are doubtful; see the notes after them.", "values": {"unscreened_plasma_energy_of_free_electrons_eV": null, "polarisation_of_plasmon_and_onset": "none, as they are those of the mean ε", "lowest_plasmon_eV": null, "interband_onset_eV": null, "reflectance_percent": {"450 nm": 45, "550 nm": 44, "633 nm": 43, "650 nm": 43}, "permittivity_at_633_nm": {"ε1": 12, "ε2": 14}, "interband_ε2": {"0.5 eV": 3.6, "0.75 eV": 6.3, "1 eV": 9.8, "1.25 eV": 11, "1.5 eV": 11, "2 eV": 14, "3 eV": 14, "5 eV": 9.0}, "colour_CIELAB": {"L*": 72, "a*": 0, "b*": -1, "C*": 1}, "sunlight_absorbed_by_an_opaque_piece_percent": 57, "daylight_through_a_10_nm_film_percent": 28, "width_of_hyperbolic_range_eV": 0.0, "absorption_of_a_small_sphere_in_water_um2_per_um3": {"400 to 700 nm": 12, "700 to 1350 nm": 3.1}, "mean_interband_ε2_from_800_to_2500_nm": 8.6}, "structure": {"cell": {"a": 12.046, "b": 4.061, "c": 5.859}, "sites": [["Bi", "4c", 0.0172, 0.25, 0.1885], ["Cu", "4c", 0.2126, 0.25, 0.4924], ["S", "4c", 0.3103, 0.25, 0.1626]], "relaxed_in": "r²SCAN", "starting_structure": "a guess, made by putting other elements into another crystal's structure, and relaxing or resizing it with learned potentials"}, "ground_state": {"method": "r²SCAN", "program": "dft", "energy_above_hull_meV_per_atom": 75, "magnetic_order": "none"}, "notes_on_the_results": {"notes": ["In this method it is a semimetal, whose few free carriers depend on how the Fermi level is smeared. Their plasma energy comes out about 0.2 eV (0.2 along a, 0.3 along b and 0.2 along c), which is too rough to count as a value, and the plasmon gets none either.", "Up to 8 eV, the mean ε₂ of the transitions between bands has local peaks of 16 at 2.6 eV and 9.4 at 4.8 eV. It is already over 1 at 0.3 eV, the lowest energy that is looked at, so no onset is given.", "The absorption of a small sphere of it in water has no strong, clear peak between 0.5 and 5 eV, but rises to 54 μm² per μm³ by 5 eV. The sphere's plasmon needs ε₁ near −3.5 and a small ε₂.", "From 3.16 eV to 4.76 eV, ε₁ is negative for one polarisation and positive for another, and that is the widest of several such stretches. But to count as hyperbolic it has to be larger in size than ε₂ in both, and no such range is 0.05 eV wide. Within that stretch it comes nearest at 3.92 eV, where ε is 2.4 + 6.9i along a, 2.0 + 7.5i along b and −2.7 + 9.3i along c.", "The remaining notes are on the crystal's structure and ground state.", "Spin–orbit coupling takes the ground state's density of states at the Fermi level from 0.03 to 0.08 per eV per atom."]}, "run_times": {"this_property": ["r²SCAN single point with independent-particle optics (12 atoms, 216 k-points, 108-point k-mesh for the optics, 160 bands, k·p interpolation between the k-points): 2.1 min on 4 vCPUs (AMD EPYC)."]}}